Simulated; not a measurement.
{"formula": "Ta2NbIr", "space_group": "Ama2", "property": "plasma frequency and Fermi velocity", "method": {"name": "r²SCAN", "program": "The DFT code and BoltzTraP2 26.3.1", "known_error": "In our tests on 28 metals, its plasma frequencies missed the measured ones by 13% in the median and were mostly too high, most of all in the magnets Fe and FeSn, at 1.7 and 2.6 times the measured."}, "notes": ["BoltzTraP2 interpolated the bands from 596 irreducible k-points. The sums over the Fermi surface are at 300 K, without spin–orbit coupling. The plasma frequency is Drude's, unscreened. All electrons are taken to have one mean free path λ, which isn't calculated. Correlations that make electrons heavier are left out."], "values": {"plasma_frequency_eV": 3.92, "rms_fermi_velocity_1e5_m_per_s": 5.35, "resistivity_times_mean_free_path_1e-16_ohm_m2": 17.6, "lowest_plasma_frequency_eV": 3.91, "highest_plasma_frequency_eV": 3.92, "resistivity_times_mean_free_path_along_best_axis_1e-16_ohm_m2": 17.5, "resistivity_times_mean_free_path_along_worst_axis_1e-16_ohm_m2": 17.7}, "structure": {"cell": {"a": 5.159, "b": 7.263, "c": 7.263}, "sites": [["Ta", "4a", 0, 0, 0], ["Ta", "4b", 0.25, 0.125, 0.3744], ["Nb", "4b", 0.25, 0.3747, 0.1247], ["Ir", "4b", 0.25, 0.2517, 0.7497]], "relaxed_in": "r²SCAN", "starting_structure": "a calculated one from the Open Quantum Materials Database"}, "ground_state": {"method": "r²SCAN", "program": "dft", "energy_above_hull_meV_per_atom": 0, "magnetic_order": "none"}, "notes_on_the_results": {"notes": ["The plasma frequency is 3.92 eV along a, 3.92 along c and 3.91 along b, with a root mean square of 3.92. On their own k-mesh, these sums have 0.35 states per eV and atom at the Fermi level.", "The resistivity times λ is 17.5 × 10⁻¹⁶ Ω m² along a, 17.7 along c and 17.7 along b, with a harmonic mean of 17.6."]}, "run_times": {"this_property": ["r²SCAN single point with band energies (8 atoms, 320 k-points, bands at 111 k-points): 62 s on 4 vCPUs (Intel Xeon).", "r²SCAN single point with band energies, 4 runs (8 atoms, 320 k-points): from 12 s (bands at 320 k-points) to 36 s (bands at 596 k-points) on 16 vCPUs, summing to 89 s.", "BoltzTraP2, band interpolation and Boltzmann transport, 3 runs (8 atoms, 6 bands): from 4 s (111 irreducible k-points) to 5 s (596 irreducible k-points) on 4 vCPUs (AMD EPYC), summing to 13 s.", "Together these used 29 vCPU-minutes."]}}